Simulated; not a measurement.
{"formula": "VCr3Ni12", "space_group": "P4/mmm", "property": "electric field gradients and quadrupole couplings", "method": {"name": "r²SCAN", "program": "our DFT code", "known_error": "In our tests on 74 crystals, none a known magnet or with a U, 83 quadrupole couplings lay typically 10% from the measured ones, but small ones can be far off, and in four salts with nearly degenerate d orbitals Fe's Mössbauer splittings were mostly 1.6 to 3 times too large."}, "notes": ["The gradients are for atoms at rest. Vzz is the tensor's principal value of largest size. A coupling is the size of eQVzz/h, for the isotope's tabulated quadrupole moment Q (Stone, IAEA, INDC(NDS)-0833, 2021). A site's number counts its element's sites in the structure's order.", "The gradients are those of the magnetic state, whose order, uneven filling of the orbitals or slight distortion can give a site a gradient or an asymmetry that the structure's symmetry forbids. Where it makes a site's atoms differ, the largest is given. An NQR line leaves out the hyperfine field of that order, which would split it.", "The remaining notes are on the crystal's structure and ground state.", "r²SCAN puts the magnetic metals Cr, Fe and Co too low in energy beside many of their compounds, so one that has been made can seem unstable, most of all where that element is among its competing phases.", "r²SCAN can give a metal moments that are too large, or that the real one lacks, and can choose the wrong order."], "caution": "Some of these results are doubtful; see the notes after them.", "structure": {"cell": {"a": 3.53, "c": 14.098}, "sites": [["V", "1a", 0, 0, 0], ["Cr", "1b", 0, 0, 0.5], ["Cr", "2g", 0, 0, 0.2515], ["Ni", "1c", 0.5, 0.5, 0], ["Ni", "1d", 0.5, 0.5, 0.5], ["Ni", "2h", 0.5, 0.5, 0.2479], ["Ni", "4i", 0, 0.5, 0.1214], ["Ni", "4i", 0, 0.5, 0.3747]], "relaxed_in": "r²SCAN", "starting_structure": "a calculated one from the Alexandria database"}, "values": {"sites": {"V": {"Vzz_1e21_V_per_m2": -0.24, "asymmetry": 0.0, "Vzz_axis": "along c", "isotope": "51V", "quadrupole_coupling_size_MHz": 0.308, "highest_NQR_line_MHz": 0.066}, "Cr1": {"Vzz_1e21_V_per_m2": -0.17, "asymmetry": 0.0, "isotope": "53Cr", "quadrupole_coupling_size_MHz": 0.618, "highest_NQR_line_MHz": 0.309}, "Cr2": {"Vzz_1e21_V_per_m2": -0.06, "asymmetry": 0.0, "isotope": "53Cr", "quadrupole_coupling_size_MHz": 0.23, "highest_NQR_line_MHz": 0.115}, "Ni1": {"Vzz_1e21_V_per_m2": -3.75, "asymmetry": 0.0, "isotope": "61Ni", "quadrupole_coupling_size_MHz": 14.7, "highest_NQR_line_MHz": 7.35}, "Ni2": {"Vzz_1e21_V_per_m2": -2.56, "asymmetry": 0.0, "isotope": "61Ni", "quadrupole_coupling_size_MHz": 10.0, "highest_NQR_line_MHz": 5.01}, "Ni3": {"Vzz_1e21_V_per_m2": -2.27, "asymmetry": 0.0, "isotope": "61Ni", "quadrupole_coupling_size_MHz": 8.89, "highest_NQR_line_MHz": 4.44}, "Ni4": {"Vzz_1e21_V_per_m2": -2.44, "asymmetry": 0.04, "isotope": "61Ni", "quadrupole_coupling_size_MHz": 9.55, "highest_NQR_line_MHz": 4.78}, "Ni5": {"Vzz_1e21_V_per_m2": -2.67, "asymmetry": 0.05, "isotope": "61Ni", "quadrupole_coupling_size_MHz": 10.5, "highest_NQR_line_MHz": 5.24}}}, "ground_state": {"method": "r²SCAN", "program": "our DFT code", "energy_above_hull_meV_per_atom": 20, "magnetic_order": "ferromagnetic"}, "notes_on_the_results": {"notes": ["At V, a coarser mesh of k-points changes the gradient by 6%.", "By Löwdin's projections, V's d orbitals hold 3.96 electrons, and dxy + dx²−y² − (dxz + dyz)/2 − dz² is −0.03, with z along the axis of Vzz. These counts move charge from anions to cations, so they compare only between sites with like neighbours, and to about 0.03 electron. A positive imbalance makes Vzz more positive, but uneven p orbitals, which aren't counted, often outweigh it.", "The gradient at Ni1, Ni2, Ni3, Ni4 and Ni5 is less sure than the known error says. In our repeats of gradients over 0.3 × 10²¹ V/m² that passed our other checks, our DFT code's and VASP's sizes differed by over a quarter at 17 of 48 sites of Ni and 12 of 44 of Ir, against 4% of all others.", "At Cr1, Cr2, Ni1, Ni2, Ni3, Ni4 and Ni5, a coarser mesh of k-points may change the gradient by up to a quarter, or by 0.04 × 10²¹ V/m² where it is small."]}, "run_times": {"this_property": ["Our DFT code, r²SCAN single point with electric field gradients, 2 runs (16 atoms, spin-polarised): 94 s (512 k-points) and 2.4 min (1,014 k-points) on 16 vCPUs (Intel Xeon).", "Our DFT code, r²SCAN single point (16 atoms, 1,352 k-points, spin-polarised): 2.8 min on 16 vCPUs (Intel Xeon).", "Together these used 1.8 vCPU-hours."]}}